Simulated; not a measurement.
{"material": "I4₁/amd Mo₂N(101) on Pmmn Ag₃Sn(021)", "family": "joints between two conductors", "design": {"substrate": "Ag3Sn", "film": "Mo2N", "fit": 1}, "method": "One abrupt interface between two stoichiometric slabs in vacuum, at 0 K, with the film strained to the substrate. Indices are on the axes of each space group's standard setting. Each crystal was relaxed beforehand in r²SCAN+rVV10 in VASP. The learned potential PET-MAD ranked its faces and endings, and with D3 chose the arrangement, and but for magnetic metals and some other magnets set the film's thinning and inner displacements and each slab's far face, which DFT holds as they are. r²SCAN+rVV10 in our DFT code (PAW, 480 eV, dipole correction) relaxed up to 6 Å on each side of the interface, and the same atoms of each slab alone, for up to three pairs of endings. The values are those of the pair with the highest work of separation less the cost of its two cuts, which is the potential's less what the bare slabs gain in DFT.", "check_against_measurements": {"summary": "The works were compared with published values for 30 pairs. The 6 pairs of solid elements, whose values rest on estimated surface energies, were 0.27 J/m² off (root mean square), but the 24 of a metal on a carbide, nitride or boride, mostly measured as liquid drops and then raised by 28% (the median by which the solid metals' calculated surface energies exceed their liquids' measured surface tensions), were 1.3 J/m² too high on average, and their differences hardly beat predicting none (1.15 against 1.26 J/m²). The work functions of 41 faces, nearly all of elements, were 0.31 eV off, and 0.11 eV too low on average. Works between other compounds, and the distance, are unchecked. About a fifth of the library was added after this comparison: most of its magnets, ordered alloys and semimetals, every crystal of over 24 atoms, and those with Pr, Nd or a noble gas.", "properties": {"work of separation": {"bar": "missed, with an error in a change of 1.18 J/m², against a bar of 0.45 and 1.44 for predicting no change", "least_change_taken_as_resolved": "1.45 J/m²"}, "contact potential": {"bar": "missed, with an error in a change of 0.41 eV, against a bar of 0.30 and 0.82 for predicting no change", "least_change_taken_as_resolved": "0.45 eV"}}}, "warnings": ["Nothing tests how far the two crystals would react in time, or whether this interface could be grown. Other faces, endings or oxygen contents can give very different values."], "caution": "Some of these results are doubtful; see the notes after them.", "substrate": {"formula": "Ag3Sn", "space_group": "Pmmn", "lattice_lengths_A": [4.764, 6.022, 5.165], "face": "(021)", "cells_in_the_ending": 1, "outer_planes_before_relaxing": "Ag₃Sn, Ag₃Sn at 0.9 Å, Ag₃Sn at 2.6 Å", "on_the_relaxed_bare_face": "each element's outermost atom lies at a depth of 0.0 Å for Sn and 0.2 Å for Ag", "bare_work_function_eV": 4.4}, "film": {"formula": "Mo2N", "space_group": "I4_1/amd", "lattice_lengths_A": [4.255, 4.255, 7.913], "face": "(101)", "cells_in_the_ending": 1, "outer_planes_before_relaxing": "Mo, Mo at 0.8 Å, MoN at 1.8 Å, MoN at 2.8 Å", "on_the_relaxed_bare_face": "each element's outermost atom lies at a depth of 0.0 Å for Mo and 1.4 Å for N", "note": "The lattice lengths are the unstrained crystal's, and the bare levels the strained film's.", "bare_work_function_eV": 4.01}, "fit": "3 cells of Mo₂N(101) on 1 of Ag₃Sn(021), with [11-1] along [100], in 57.0 Å² and 112 atoms; the film is strained by +4.2% and −4.7% in the plane and +0.7% along its normal", "values": {"work_of_separation_J_per_m2": 3.53, "shortest_distance_across_A": 2.83, "contact_potential_eV": -0.4}, "standard_errors": {}, "definitions": {"work_of_separation_J_per_m2": "The energy to part the interface into two relaxed slabs, with the film still strained.", "shortest_distance_across_A": "The shortest distance between an atom of the substrate and one of the film.", "contact_potential_eV": "The film's work function less the substrate's, on the bare faces that join."}, "search": ["the learned potential PET-MAD, with D3's dispersion, relaxed 48 placings of 3 pairs of endings, and has a work of separation of 3.58 J/m² for this one", "Ag₃Sn ends, before relaxing and in one cell of its face, in Ag₃Sn, Ag₃Sn at 0.9 Å, Ag₃Sn at 2.6 Å", "Mo₂N ends, before relaxing and in one cell of its face, in Mo, Mo at 0.8 Å, MoN at 1.8 Å, MoN at 2.8 Å"], "other_endings": ["in the same DFT with Mo₂N ending in MoN, Mo at 1.0 Å, Mo at 1.8 Å, MoN at 2.8 Å, which ranks 1.32 J/m² behind: contact potential −0.46 eV and work of separation 1.95 J/m², with a bare work function of 3.94 eV for Mo₂N and N–Ag nearest across (its joined cell's furthest atom, of Sn, moved 0.95 Å)"], "bonding": "shortest distance across 2.83 Å (Mo–Sn, the film's atom first); contacts within 1.17 times their covalent radii and 0.7 Å of both atoms' shortest: Mo–Sn 21.1 per nm² at 2.83–3.17 Å, Mo–Ag 29.8 per nm² at 2.83–3.29 Å", "structure": {"cell_A": [[4.764, 0.0, 0.0], [0.0, 11.957, 0.0], [0.0, 0.0, 40.32]], "symbols": "Ag Sn Ag Ag Ag Ag Sn Ag Ag Sn Ag Ag Ag Ag Sn Ag Ag Sn Ag Ag Ag Ag Sn Ag Ag Sn Ag Ag Ag Ag Sn Ag Ag Sn Ag Ag Ag Ag Sn Ag Mo N N Mo Mo Mo Mo N N Mo Mo Mo Mo N N Mo Mo Mo Mo N N Mo Mo Mo Mo N N Mo Mo Mo Mo N N Mo Mo Mo Mo N N Mo Mo Mo Mo N N Mo Mo Mo Mo N N Mo Mo Mo Mo N N Mo Mo Mo Mo N N Mo Mo Mo Mo N N Mo Mo Mo", "substrate_atoms": 40, "positions_from_the_learned_potential_A": [[0.0, 11.14, 7.0], [0.0, 5.13, 6.7], [0.0, 2.2, 6.99], [0.0, 8.1, 7.03], [2.39, 6.61, 7.61], [2.38, 0.71, 7.62], [2.38, 9.6, 7.45], [2.39, 3.67, 7.63], [0.0, 6.62, 9.41], [0.0, 0.71, 9.44], [0.0, 9.62, 9.49], [0.0, 3.71, 9.45], [2.38, 2.18, 10.26], [2.38, 8.18, 10.2], [2.38, 5.16, 10.26], [2.38, 11.07, 10.21], [0.0, 2.2, 11.98], [0.0, 8.16, 11.99], [0.0, 5.15, 12.0], [0.0, 11.13, 12.01], [2.38, 9.67, 12.85], [2.38, 3.69, 12.85], [2.38, 0.68, 12.87], [2.38, 6.64, 12.88], [4.69, 9.62, 14.83], [0.16, 3.64, 14.65], [4.73, 0.53, 14.47], [4.71, 6.78, 14.55], [2.27, 5.32, 15.3], [2.27, 11.1, 15.28], [2.42, 8.22, 15.9], [2.82, 2.2, 15.6], [4.42, 5.3, 16.96], [0.95, 10.63, 18.55], [0.08, 8.02, 17.53], [0.79, 1.15, 16.97], [3.26, 11.84, 17.66], [1.88, 3.9, 17.67], [4.19, 2.82, 18.69], [2.53, 6.76, 18.52], [3.42, 7.38, 33.41], [4.22, 5.36, 33.62], [1.79, 6.6, 32.71], [2.64, 4.61, 32.57], [0.24, 5.76, 31.72], [2.82, 7.14, 30.87], [0.44, 8.35, 29.91], [1.18, 6.37, 29.83], [3.64, 7.37, 28.91], [4.42, 5.36, 28.89], [2.0, 6.53, 27.9], [4.62, 8.0, 27.12], [3.78, 5.19, 26.13], [2.99, 7.2, 26.11], [0.64, 8.24, 25.14], [1.44, 6.26, 25.12], [3.78, 7.4, 24.14], [3.22, 4.87, 23.38], [0.82, 6.02, 22.39], [0.01, 8.03, 22.3], [4.01, 5.06, 21.39], [3.15, 7.03, 21.43], [0.76, 8.19, 20.34], [0.24, 5.61, 19.71], [1.84, 11.36, 33.41], [2.64, 9.34, 33.62], [0.2, 10.59, 32.71], [1.05, 8.59, 32.57], [3.42, 9.75, 31.72], [1.23, 11.13, 30.87], [3.62, 0.37, 29.91], [4.36, 10.35, 29.83], [2.05, 11.35, 28.91], [2.84, 9.35, 28.89], [0.41, 10.52, 27.9], [3.03, 0.03, 27.12], [2.19, 9.18, 26.13], [1.41, 11.18, 26.11], [3.81, 0.27, 25.14], [4.62, 10.24, 25.12], [2.2, 11.37, 24.15], [1.62, 8.83, 23.37], [3.96, 9.99, 22.35], [3.19, 0.05, 22.31], [2.4, 9.02, 21.37], [1.6, 11.01, 21.42], [3.98, 0.24, 20.38], [3.34, 9.54, 19.66], [0.25, 3.39, 33.41], [1.05, 1.37, 33.62], [3.37, 2.62, 32.71], [4.23, 0.62, 32.57], [1.83, 1.78, 31.72], [4.4, 3.15, 30.87], [2.03, 4.36, 29.91], [2.77, 2.38, 29.83], [0.46, 3.38, 28.91], [1.25, 1.38, 28.89], [3.59, 2.55, 27.9], [1.45, 4.02, 27.12], [0.6, 1.21, 26.13], [4.58, 3.21, 26.11], [2.23, 4.26, 25.14], [3.03, 2.27, 25.12], [0.61, 3.39, 24.16], [0.04, 0.86, 23.38], [2.4, 2.03, 22.41], [1.61, 4.04, 22.36], [0.84, 1.06, 21.4], [0.02, 3.06, 21.47], [2.35, 4.26, 20.43], [1.79, 1.57, 19.69]], "relaxed_positions_A": [[0.0, 11.14, 7.0], [0.0, 5.13, 6.7], [0.0, 2.2, 6.99], [0.0, 8.1, 7.03], [2.39, 6.61, 7.61], [2.38, 0.71, 7.62], [2.38, 9.6, 7.45], [2.39, 3.67, 7.63], [0.0, 6.62, 9.41], [0.0, 0.71, 9.44], [0.0, 9.62, 9.49], [0.0, 3.71, 9.45], [2.38, 2.18, 10.26], [2.38, 8.18, 10.2], [2.38, 5.16, 10.26], [2.38, 11.07, 10.21], [0.0, 2.2, 11.98], [0.0, 8.16, 11.99], [0.0, 5.15, 12.0], [0.0, 11.13, 12.01], [2.38, 9.67, 12.85], [2.38, 3.69, 12.85], [2.38, 0.68, 12.87], [2.38, 6.64, 12.88], [4.71, 9.61, 14.76], [0.14, 3.65, 14.64], [4.72, 0.52, 14.48], [4.74, 6.77, 14.58], [2.3, 5.27, 15.29], [2.29, 11.09, 15.29], [2.42, 8.18, 15.84], [2.76, 2.21, 15.54], [4.44, 5.3, 16.98], [0.89, 10.64, 18.61], [0.07, 8.03, 17.52], [0.78, 1.13, 16.98], [3.23, 11.84, 17.7], [1.88, 3.89, 17.69], [4.17, 2.82, 18.72], [2.51, 6.76, 18.5], [3.42, 7.38, 33.44], [4.22, 5.36, 33.65], [1.78, 6.61, 32.74], [2.64, 4.61, 32.6], [0.24, 5.77, 31.75], [2.81, 7.15, 30.9], [0.44, 8.35, 29.94], [1.18, 6.38, 29.86], [3.63, 7.37, 28.94], [4.42, 5.37, 28.92], [2.0, 6.54, 27.93], [4.62, 8.01, 27.15], [3.77, 5.2, 26.16], [2.99, 7.21, 26.14], [0.63, 8.25, 25.16], [1.44, 6.27, 25.15], [3.77, 7.41, 24.15], [3.22, 4.85, 23.42], [0.85, 6.02, 22.44], [-0.01, 7.96, 22.31], [4.02, 5.08, 21.44], [3.12, 7.02, 21.36], [0.74, 8.2, 20.36], [0.24, 5.6, 19.73], [1.83, 11.37, 33.44], [2.63, 9.35, 33.65], [0.19, 10.6, 32.74], [1.05, 8.6, 32.6], [3.41, 9.76, 31.75], [1.22, 11.13, 30.9], [3.61, 0.38, 29.94], [4.36, 10.36, 29.86], [2.05, 11.36, 28.94], [2.83, 9.36, 28.92], [0.41, 10.53, 27.93], [3.03, 0.04, 27.15], [2.18, 9.19, 26.16], [1.4, 11.19, 26.14], [3.81, 0.28, 25.16], [4.61, 10.25, 25.15], [2.2, 11.37, 24.17], [1.59, 8.79, 23.39], [3.97, 9.97, 22.39], [3.23, 0.02, 22.36], [2.37, 9.01, 21.41], [1.62, 11.01, 21.42], [3.99, 0.27, 20.44], [3.26, 9.51, 19.66], [0.25, 3.4, 33.44], [1.04, 1.38, 33.65], [3.37, 2.62, 32.74], [4.23, 0.63, 32.6], [1.83, 1.78, 31.75], [4.4, 3.16, 30.9], [2.02, 4.37, 29.94], [2.77, 2.39, 29.86], [0.46, 3.39, 28.94], [1.24, 1.39, 28.92], [3.58, 2.56, 27.93], [1.44, 4.03, 27.15], [0.6, 1.22, 26.16], [4.58, 3.22, 26.14], [2.22, 4.26, 25.16], [3.02, 2.28, 25.15], [0.61, 3.4, 24.18], [0.05, 0.85, 23.41], [2.44, 2.03, 22.45], [1.65, 4.0, 22.39], [0.86, 1.08, 21.45], [0.03, 3.07, 21.47], [2.37, 4.29, 20.46], [1.76, 1.53, 19.7]], "largest_force_eV_per_A": 0.077}, "notes_on_the_results": {"warnings": ["The joined cell has rearranged, moving an atom of Ag in Ag₃Sn by 2.9 Å, and another search could end elsewhere.", "The crystals have begun to react or mix, and the values include that. These atoms have lost at least half of their shortest bonds to their own crystal, and are bonded to the other: 1 Sn of Ag₃Sn (from Ag to Mo)."]}, "run_times": ["structure search with the learned potential PET-MAD and D3 (112 atoms): 372 s on 16 vCPUs (AMD EPYC).", "r²SCAN+rVV10 relaxation of a slab in our DFT code, 5 runs (40 to 112 atoms): 63 to 1,001 s each on 16 vCPUs (Intel Xeon).", "r²SCAN+rVV10 single point of a slab in our DFT code, 2 runs (112 atoms): 146 to 256 s each on 60 vCPUs (Intel Xeon).", "r²SCAN+rVV10 single point of a slab in our DFT code, 3 runs (40 to 72 atoms): 70 to 126 s each on 16 vCPUs (Intel Xeon)."]}